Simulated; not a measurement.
{"formula": "CoNb2Se4S2", "space_group": "C2/m", "property": "orbital make-up of the electronic states", "method": {"name": "r²SCAN+rVV10, with Löwdin's projections of the states", "program": "our DFT code", "known_error": "In our tests on 61 crystals, our DFT code and VASP agreed within 0.05 eV on a centre and 1 point on a share nine times in ten, but another choice of orbitals often changes a share by 10 to 60% of itself, and typically moves a centre by 0.1 eV, or by 0.3 for an early metal's d and 0.7 for a metal's p."}, "notes": ["Our DFT code projects the states on free atoms' orbitals, made orthogonal by Löwdin's method, and our own script averages over energy, so counts and shares are approximate.", "A shell's centre is the mean energy of the middle 80% of its filled states, over all its element's atoms, and its marks are the means around their 10% and 90% points. Its count includes its share of the bonds, so a formally empty shell has one too.", "Energies are from the Fermi level, and states are counted down to −12 eV, or −17 for Nb 4d, Se 4p and S 3p. A shell may have gaps between its marks, so its centre is a mean and needn't be a level. Weight in a distant band can pull a mark far out, and the centre too.", "Densities of states are of both spins, and are converged to about 5%, except beside narrow peaks and in dips. Those at the Fermi level are averaged over about 0.1 eV, so beside a steep edge they take in its tail.", "The rest of the states lies in shells that aren't named, such as most elements' outer s, or in no orbital, as between the atoms. Most metals' empty p shells aren't projected on, so their neighbours' counts and shares take in part of that weight.", "These states are calculated without spin–orbit coupling, which would split Se 4p.", "The remaining notes are on the crystal's structure and ground state.", "Without a U, r²SCAN+rVV10 can turn an insulating sulfide or selenide with moments into a metal, as r²SCAN did GaV₄S₈ in our tests, though most such metals had no gap in HSE06 either.", "r²SCAN+rVV10 can give a metal moments that are too large, or that the real one lacks, and can choose the wrong order."], "caution": "The crystal's structure or ground state is in some doubt; see the notes after the results.", "values": {"filled_shells": {"Co 3d": {"electrons_per_atom": 7.7, "centre_eV": -1.98, "lower_mark_eV": -4.3, "upper_mark_eV": -0.6}, "Nb 4d": {"electrons_per_atom": 4.0, "centre_eV": null, "lower_mark_eV": null, "upper_mark_eV": -0.8}, "Se 4p": {"electrons_per_atom": 4.3, "centre_eV": -2.97, "lower_mark_eV": -5.2, "upper_mark_eV": -0.9}, "S 3p": {"electrons_per_atom": 4.4, "centre_eV": -3.56, "lower_mark_eV": -5.5, "upper_mark_eV": -1.3}}, "states_at_the_fermi_level_per_eV_per_atom": 0.11, "mean_states_per_eV_per_atom_in_ranges_from_the_fermi_level": {"−1.5 to 0 eV": 0.76, "−0.3 to 0 eV": 0.29, "0 to 0.3 eV": 0.16, "0 to 1.5 eV": 0.32}, "shares_at_the_fermi_level_percent": {"Se 4p": 31, "Co 3d": 30, "Nb 4d": 24, "S 3p": 10, "the rest": 5}, "states_at_the_fermi_level_per_eV_per_atom_of_its_element": {"Co 3d": 0.31, "Nb 4d": 0.12, "Se 4p": 0.079, "S 3p": 0.052}}, "structure": {"cell": {"a": 12.403, "b": 3.331, "c": 10.046, "beta": 116.2}, "sites": [["Co", "2a", 0, 0, 0], ["Nb", "4i", 0.327, 0, 0.7187], ["Se", "4i", 0.0042, 0, 0.7701], ["Se", "4i", 0.3415, 0, 0.4557], ["S", "4i", 0.1964, 0, 0.1145]], "relaxed_in": "r²SCAN+rVV10", "starting_structure": "a calculated one from the Open Quantum Materials Database"}, "ground_state": {"method": "r²SCAN+rVV10", "program": "our DFT code", "energy_above_hull_meV_per_atom": 76, "magnetic_order": "antiferromagnetic", "kind_of_order_is_decided_in_this_method": false}, "notes_on_the_results": {"notes": ["Part of Nb 4d lies far down, among the s bands, which pull its lower mark down to −9.3 eV, and can pull its centre too, which comes out at −3.21 eV, so neither is given as a value.", "Within 1.5 eV of the Fermi level the density of states, per eV and atom and averaged over about 0.1 eV, is highest (1.18) at −1.45 eV. Within 1.5 eV of the Fermi level it is lowest (0.11) at the Fermi level.", "The remaining notes are on the crystal's structure and ground state.", "The magnetic order is undecided, since the lowest states are too close to rank with confidence."]}, "run_times": {"this_property": ["Our DFT code, r²SCAN+rVV10 single point with density of states (18 atoms, 363 k-points, 2,400-point k-mesh for the density of states, spin-polarised): 4.3 min on 16 vCPUs (AMD EPYC)."]}}